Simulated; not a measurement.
{"material": "amorphous Ga₀.₈Si₀.₂O₁.₁₆N₀.₂₉ on GaN", "family": "amorphous insulators on GaN and silicon carbide", "design": {"channel": "GaN", "host": "Ga", "guest": "Si", "share": 0.2, "nitrogen": 0.2}, "what": "one cell of amorphous Ga₀.₈Si₀.₂O₁.₁₆N₀.₂₉", "formula": "Ga41N15O59Si10", "method": "Quenched from the melt with the learned potential PET-MAD, which also gave the vibrations, and relaxed with its cell in r²SCAN (our DFT code). The gap with vibrations is from one snapshot, so its difference from the gap at rest is noisy. A gap is at Γ. It passes over one filled level for every 20 anions, and up to as many empty ones that are spread over fewer than ten atoms. The optical permittivity is from r²SCAN in VASP.", "check_against_measurements": {"summary": "Barriers for holes were compared with 18 photoemission values from three groups, mostly of simple oxides on GaN. A change of insulator within one group's values was 0.63 eV off, against 1.03 eV for predicting no change, but among the metal oxides alone it was hardly better than predicting no change. Barriers for electrons failed the same check (1.6 eV off, no better than no change), and oxynitrides, the interface's own dipole and the other properties are unchecked.", "properties": {"barrier for holes": {"bar": "missed, with an error in a change of 0.63 eV, where 0.5 was allowed and predicting no change gives 1.03", "least_change_taken_as_resolved": "0.65 eV"}}, "failed": {"barrier for electrons": "an error in a change of 1.63 eV, against a bar of 0.50 and 1.60 for predicting no change"}}, "known_limit": "Against 12 measured cases on GaN and SiC, ten of this method's conduction edges were within about 0.8 eV, as often high as low. MgO's was about 3 eV too low, and that of an oxide of Al and Ti 1.5 eV too high. So a change in the barrier for electrons between insulators was no better than predicting none.", "caveats": ["By our own rule, a cell is partly crystallised if its cations' strongest Bragg peak is over half a perfect crystal's. Glassy ones have 0.15 to 0.4 of it, and some lie between.", "The hybrid's gaps of these glasses can miss those of real films by about 2 eV either way. Silica's is 9.9 eV against a measured 8.9 (Afanas'ev and Stesmans, 2000), and MgO's barriers on GaN are 2.3 eV for holes and 0.1 for electrons, against a measured 1.2 and 2.8 (Supardan and colleagues, 2019)."], "quench_ps": 14.4, "partly_crystallised": false, "density_g_cm3": 4.248, "optical_permittivity_zz": 3.359, "gap_ev": {"r2scan": 2.332, "hse06": 3.328, "dielectric_dependent_pbe0": 4.499, "dielectric_dependent_pbe0_with_vibrations": 4.343}, "cations": {"Ga": {"anions_around": 4.098, "median_bond_angstrom": 1.878}, "Si": {"anions_around": 4.0, "median_bond_angstrom": 1.659}}, "largest_force_left_ev_angstrom": 0.033, "structure_from_learned_potential": {"lattice_angstrom": [[11.925, 0.0, 0.0], [0.0, 11.925, 0.0], [0.0, 0.0, 11.925]], "sites_fractional": [["O", 0.3387, 0.6018, 0.188], ["O", 0.1779, 0.0686, 0.5777], ["O", 0.4746, 0.7988, 0.635], ["O", 0.4948, 0.2393, 0.6713], ["Ga", 0.126, 0.2437, 0.7297], ["Si", 0.9435, 0.0356, 0.3681], ["Ga", 0.9881, 0.461, 0.6482], ["Ga", 0.6522, 0.2239, 0.258], ["O", 0.3948, 0.4321, 0.808], ["O", 0.253, 0.8746, 0.642], ["Ga", 0.8647, 0.7772, 0.9671], ["Si", 0.0105, 0.6585, 0.5397], ["Si", 0.7276, 0.1543, 0.491], ["O", 0.5708, 0.4742, 0.5848], ["O", 0.1483, 0.321, 0.4273], ["O", 0.9119, 0.3761, 0.7596], ["O", 0.5472, 0.4371, 0.362], ["Ga", 0.7916, 0.4037, 0.4242], ["Ga", 0.2001, 0.5987, 0.2668], ["Ga", 0.2085, 0.3453, 0.2846], ["O", 0.9908, 0.9311, 0.7001], ["Ga", 0.9605, 0.3367, 0.9012], ["Ga", 0.0471, 0.1184, 0.9301], ["Ga", 0.0214, 0.4216, 0.4026], ["N", 0.1391, 0.0158, 0.8569], ["Ga", 0.7806, 0.1049, 0.9259], ["Ga", 0.5683, 0.3577, 0.1001], ["Ga", 0.6318, 0.9497, 0.3629], ["N", 0.4908, 0.2748, 0.2179], ["O", 0.0437, 0.0766, 0.0798], ["O", 0.4883, 0.8809, 0.3878], ["N", 0.9107, 0.3841, 0.5262], ["O", 0.8433, 0.1014, 0.4401], ["Ga", 0.8841, 0.2677, 0.6394], ["O", 0.3443, 0.452, 0.573], ["Si", 0.2708, 0.9762, 0.5551], ["O", 0.1252, 0.5211, 0.8363], ["O", 0.9088, 0.7018, 0.465], ["Ga", 0.4671, 0.3937, 0.6623], ["Si", 0.593, 0.835, 0.9606], ["O", 0.2514, 0.8666, 0.0213], ["N", 0.7981, 0.0356, 0.0553], ["O", 0.2808, 0.6449, 0.683], ["Ga", 0.639, 0.2352, 0.7335], ["Ga", 0.6755, 0.9834, 0.1274], ["Ga", 0.3799, 0.133, 0.6929], ["Ga", 0.1225, 0.1042, 0.2115], ["O", 0.2292, 0.2206, 0.1983], ["Ga", 0.8524, 0.3744, 0.1533], ["O", 0.2722, 0.2452, 0.6761], ["O", 0.1024, 0.2619, 0.8821], ["O", 0.3687, 0.0926, 0.0388], ["O", 0.4281, 0.2648, 0.4447], ["O", 0.2568, 0.9087, 0.4341], ["O", 0.7101, 0.5481, 0.434], ["O", 0.3498, 0.8094, 0.2334], ["N", 0.5217, 0.4735, 0.0073], ["O", 0.1164, 0.4686, 0.264], ["Ga", 0.279, 0.0057, 0.9298], ["O", 0.4045, 0.081, 0.3109], ["Ga", 0.3418, 0.6053, 0.5351], ["Ga", 0.5014, 0.1021, 0.9354], ["Ga", 0.4553, 0.5979, 0.0712], ["O", 0.591, 0.8545, 0.8287], ["O", 0.0047, 0.1734, 0.6599], ["O", 0.0675, 0.5476, 0.4824], ["O", 0.2154, 0.9834, 0.2246], ["Ga", 0.9477, 0.7866, 0.2459], ["O", 0.1039, 0.7541, 0.5458], ["O", 0.8117, 0.694, 0.2559], ["O", 0.337, 0.4173, 0.3155], ["N", 0.7109, 0.3178, 0.1482], ["N", 0.912, 0.9404, 0.2681], ["O", 0.8914, 0.4127, 0.3006], ["Ga", 0.3372, 0.7598, 0.9567], ["O", 0.9496, 0.3851, 0.0423], ["N", 0.123, 0.7765, 0.8058], ["O", 0.9425, 0.9008, 0.9035], ["Ga", 0.0357, 0.6469, 0.825], ["Ga", 0.4297, 0.6839, 0.2933], ["O", 0.3449, 0.8098, 0.8136], ["O", 0.6565, 0.8699, 0.2302], ["Ga", 0.4718, 0.1151, 0.4584], ["O", 0.6363, 0.0752, 0.2445], ["O", 0.1205, 0.3832, 0.6545], ["N", 0.3955, 0.0376, 0.5702], ["O", 0.9059, 0.1812, 0.8889], ["Si", 0.4487, 0.3464, 0.3381], ["Ga", 0.685, 0.7315, 0.1656], ["Ga", 0.3791, 0.1614, 0.1785], ["O", 0.0166, 0.1393, 0.313], ["Ga", 0.4673, 0.8977, 0.7484], ["Ga", 0.9262, 0.9721, 0.1125], ["Ga", 0.3581, 0.9376, 0.3164], ["Ga", 0.1646, 0.7856, 0.4117], ["O", 0.5538, 0.648, 0.1964], ["O", 0.7069, 0.2702, 0.4043], ["N", 0.1121, 0.7442, 0.2624], ["Ga", 0.2735, 0.5367, 0.8259], ["Ga", 0.0325, 0.0293, 0.5977], ["O", 0.91, 0.6485, 0.9038], ["N", 0.6207, 0.0671, 0.4693], ["Ga", 0.2056, 0.8406, 0.168], ["N", 0.4065, 0.0369, 0.8214], ["N", 0.4838, 0.6401, 0.4489], ["O", 0.5641, 0.9665, 0.0138], ["Si", 0.574, 0.5259, 0.4612], ["O", 0.3257, 0.6087, 0.9546], ["Ga", 0.772, 0.6952, 0.4073], ["Si", 0.5014, 0.3895, 0.8947], ["O", 0.4951, 0.2662, 0.961], ["O", 0.9548, 0.8137, 0.0932], ["O", 0.6479, 0.1359, 0.8568], ["Ga", 0.5363, 0.7874, 0.5032], ["O", 0.2674, 0.657, 0.4062], ["O", 0.4857, 0.7535, 0.0051], ["Ga", 0.2336, 0.3448, 0.554], ["Si", 0.2408, 0.7734, 0.7272], ["Si", 0.0495, 0.9037, 0.8181], ["O", 0.9773, 0.6138, 0.6673], ["N", 0.7448, 0.2049, 0.6245], ["O", 0.683, 0.8088, 0.4554], ["O", 0.0094, 0.9658, 0.4626], ["O", 0.598, 0.377, 0.7972], ["N", 0.7114, 0.7804, 0.018]]}, "structure_after_r2scan": {"lattice_angstrom": [[11.861, 0.184, 0.06], [0.184, 11.891, -0.007], [0.06, -0.007, 11.903]], "sites_fractional": [["O", 0.3307, 0.6009, 0.1842], ["O", 0.1807, 0.0781, 0.5578], ["O", 0.4726, 0.7996, 0.6343], ["O", 0.4953, 0.2398, 0.6795], ["Ga", 0.1237, 0.2494, 0.7336], ["Si", 0.9465, 0.0299, 0.3679], ["Ga", 0.9789, 0.465, 0.6467], ["Ga", 0.6573, 0.2158, 0.2578], ["O", 0.4036, 0.4346, 0.8052], ["O", 0.2447, 0.8887, 0.6477], ["Ga", 0.8632, 0.7827, 0.964], ["Si", 0.0168, 0.6589, 0.5347], ["Si", 0.7346, 0.1462, 0.4965], ["O", 0.5725, 0.4654, 0.5851], ["O", 0.1497, 0.3201, 0.4253], ["O", 0.9042, 0.3803, 0.7588], ["O", 0.5534, 0.4315, 0.3634], ["Ga", 0.7914, 0.3959, 0.4222], ["Ga", 0.1921, 0.6067, 0.2746], ["Ga", 0.213, 0.3517, 0.2841], ["O", 0.9933, 0.9382, 0.6913], ["Ga", 0.9488, 0.3394, 0.9008], ["Ga", 0.0425, 0.1226, 0.9327], ["Ga", 0.0208, 0.4211, 0.4012], ["N", 0.1343, 0.0187, 0.8568], ["Ga", 0.7793, 0.0967, 0.9238], ["Ga", 0.5674, 0.3543, 0.1019], ["Ga", 0.6394, 0.9417, 0.365], ["N", 0.4934, 0.2702, 0.2195], ["O", 0.0396, 0.082, 0.0836], ["O", 0.4926, 0.8859, 0.3927], ["N", 0.9093, 0.385, 0.5252], ["O", 0.8591, 0.0877, 0.4629], ["Ga", 0.8829, 0.2704, 0.6391], ["O", 0.339, 0.4522, 0.5729], ["Si", 0.2762, 0.9801, 0.5536], ["O", 0.1313, 0.5254, 0.8322], ["O", 0.9159, 0.7047, 0.4564], ["Ga", 0.4619, 0.3909, 0.6563], ["Si", 0.5904, 0.8324, 0.9598], ["O", 0.2492, 0.8705, 0.0231], ["N", 0.7929, 0.036, 0.0582], ["O", 0.2843, 0.6515, 0.6807], ["Ga", 0.6414, 0.233, 0.738], ["Ga", 0.6722, 0.9757, 0.127], ["Ga", 0.3816, 0.1353, 0.6954], ["Ga", 0.1232, 0.1096, 0.2123], ["O", 0.2283, 0.2236, 0.1994], ["Ga", 0.8491, 0.3746, 0.1537], ["O", 0.2698, 0.2467, 0.6772], ["O", 0.0946, 0.2658, 0.8849], ["O", 0.3652, 0.0938, 0.0408], ["O", 0.44, 0.2618, 0.4497], ["O", 0.2651, 0.9034, 0.4386], ["O", 0.7127, 0.5434, 0.4353], ["O", 0.3538, 0.8091, 0.2315], ["N", 0.522, 0.4712, 0.009], ["O", 0.1152, 0.4736, 0.2645], ["Ga", 0.2763, 0.0071, 0.929], ["O", 0.402, 0.0803, 0.3138], ["Ga", 0.3386, 0.6067, 0.5316], ["Ga", 0.4985, 0.101, 0.936], ["Ga", 0.451, 0.5961, 0.0725], ["O", 0.5903, 0.8531, 0.8279], ["O", 0.0069, 0.1767, 0.6618], ["O", 0.071, 0.5438, 0.4806], ["O", 0.2104, 0.9832, 0.2337], ["Ga", 0.9429, 0.7837, 0.2401], ["O", 0.1113, 0.7508, 0.541], ["O", 0.8134, 0.6868, 0.2513], ["O", 0.3416, 0.4161, 0.321], ["N", 0.7116, 0.3135, 0.1503], ["N", 0.9044, 0.9388, 0.2713], ["O", 0.8916, 0.41, 0.2994], ["Ga", 0.3363, 0.762, 0.9557], ["O", 0.9406, 0.3954, 0.0391], ["N", 0.121, 0.7811, 0.803], ["O", 0.9325, 0.9074, 0.8929], ["Ga", 0.0381, 0.6506, 0.8196], ["Ga", 0.4185, 0.6738, 0.297], ["O", 0.3424, 0.8156, 0.8138], ["O", 0.6574, 0.8623, 0.2302], ["Ga", 0.4781, 0.1082, 0.458], ["O", 0.6359, 0.0684, 0.2468], ["O", 0.1131, 0.3853, 0.6544], ["N", 0.401, 0.037, 0.5744], ["O", 0.8985, 0.1841, 0.8931], ["Si", 0.4543, 0.3422, 0.3414], ["Ga", 0.6803, 0.723, 0.1638], ["Ga", 0.3803, 0.161, 0.1808], ["O", 0.0115, 0.1368, 0.3147], ["Ga", 0.4669, 0.8991, 0.7473], ["Ga", 0.9235, 0.9773, 0.1169], ["Ga", 0.3619, 0.9349, 0.3176], ["Ga", 0.1292, 0.8311, 0.4127], ["O", 0.5497, 0.6422, 0.1972], ["O", 0.7205, 0.2571, 0.4018], ["N", 0.1074, 0.7545, 0.2676], ["Ga", 0.2794, 0.541, 0.8231], ["Ga", 0.0393, 0.0369, 0.5927], ["O", 0.912, 0.6533, 0.9002], ["N", 0.6302, 0.0605, 0.4712], ["Ga", 0.2079, 0.842, 0.1712], ["N", 0.4039, 0.0382, 0.8232], ["N", 0.486, 0.6372, 0.4515], ["O", 0.5611, 0.9644, 0.0145], ["Si", 0.5761, 0.5219, 0.4629], ["O", 0.326, 0.6114, 0.9522], ["Ga", 0.7766, 0.6866, 0.4043], ["Si", 0.5078, 0.3883, 0.895], ["O", 0.4946, 0.2643, 0.9608], ["O", 0.9529, 0.8196, 0.0889], ["O", 0.6463, 0.1251, 0.8539], ["Ga", 0.5365, 0.7833, 0.5022], ["O", 0.2767, 0.6511, 0.3977], ["O", 0.4844, 0.7529, 0.0042], ["Ga", 0.2281, 0.3473, 0.5545], ["Si", 0.2409, 0.7801, 0.7255], ["Si", 0.0459, 0.9094, 0.813], ["O", 0.9773, 0.6186, 0.6628], ["N", 0.7464, 0.2045, 0.6261], ["O", 0.6856, 0.8006, 0.4554], ["O", 0.0287, 0.9555, 0.453], ["O", 0.6126, 0.3717, 0.807], ["N", 0.7101, 0.7782, 0.0177]]}, "run_times": ["r²SCAN and HSE06 on the channel's crystal in our DFT code (4 atoms): 11 s on 16 vCPUs (Intel Xeon).", "melt, quench and vibrations of the glass with PET-MAD, 6 runs (125 atoms): 1,916 to 2,799 s each on 4 vCPUs (AMD EPYC).", "r²SCAN relaxation of the glass in our DFT code, 6 runs (125 atoms): 270 to 774 s each on 16 vCPUs (AMD EPYC, Intel Xeon).", "levels of the glass in our DFT code, once with HSE06 and twice with dielectric-dependent PBE0, 6 runs (125 atoms): 382 to 780 s each on 16 vCPUs (AMD EPYC).", "melt and quench of the insulator on the channel with PET-MAD, 10 runs (311 atoms): 1,179 to 1,653 s each on 16 vCPUs (AMD EPYC).", "r²SCAN relaxation of the stack in our DFT code, 10 runs (401 atoms): 376 to 906 s each on 16 vCPUs (AMD EPYC, Intel Xeon)."]}